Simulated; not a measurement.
{"formula": "Ti2RhPt5", "space_group": "Pbam", "property": "optical response and colour of a metal", "method": {"name": "r²SCAN", "program": "dft", "known_error": "In our tests on 21 metals, its reflectance near 633 nm missed the measured one by 4 percentage points in the median, but by 19 to 28 in copper, TiN and AuAl₂, and in an earlier test by 38 in VN."}, "notes": ["The spectrum is that of independent particles, without local fields or spin–orbit coupling. The free electrons' damping isn't calculated, but taken as 0.1 eV. The transitions between bands are smeared by 0.1 eV, and their lifetimes, which would smooth peaks and dips, are left out.", "A reflectance is a flat surface's at normal incidence, and the colour is that of its mirror reflection in daylight. They and ε are means over polarisations. The film is free-standing and has that mean ε, and the sunlight is AM1.5G. The sphere is far smaller than the wavelength, and a value for a range is a mean over photon energy.", "The lowest plasmon is taken as the first energy at which ε₁ rises through zero with an ε₂ under 2, or under 5 if that zero is sharp."], "structure": {"cell": {"a": 5.527, "b": 11.058, "c": 3.886}, "sites": [["Ti", "4g", 0.2412, 0.1217, 0], ["Rh", "2b", 0, 0, 0.5], ["Pt", "2d", 0, 0.5, 0.5], ["Pt", "4g", 0.2492, 0.8764, 0], ["Pt", "4h", 0.0032, 0.7505, 0.5]], "relaxed_in": "r²SCAN", "starting_structure": "a calculated one from the Alexandria database"}, "values": {"unscreened_plasma_energy_of_free_electrons_eV": 3.35, "least_unscreened_plasma_energy_over_polarisations_eV": 3.26, "polarisation_of_plasmon_and_onset": "none, as they are those of the mean ε", "lowest_plasmon_eV": null, "interband_onset_eV": null, "reflectance_percent": {"450 nm": 69, "550 nm": 62, "633 nm": 62, "650 nm": 62}, "permittivity_at_633_nm": {"ε1": 16, "ε2": 43}, "interband_ε2": {"0.5 eV": 24, "0.75 eV": 40, "1 eV": 42, "1.25 eV": 33, "1.5 eV": 31, "2 eV": 42, "3 eV": 30, "5 eV": 7.1}, "colour_CIELAB": {"L*": 83, "a*": 1, "b*": -5, "C*": 5}, "sunlight_absorbed_by_an_opaque_piece_percent": 38, "daylight_through_a_10_nm_film_percent": 8, "width_of_hyperbolic_range_eV": 0.0, "absorption_of_a_small_sphere_in_water_um2_per_um3": {"400 to 700 nm": 5.9, "700 to 1350 nm": 2.6}, "mean_interband_ε2_from_800_to_2500_nm": 35}, "ground_state": {"method": "r²SCAN", "program": "dft", "energy_above_hull_meV_per_atom": 0, "magnetic_order": "none"}, "notes_on_the_results": {"notes": ["The free electrons' plasma energy is 3.35 eV (3.4 along a, 3.3 along b and 3.4 along c). The mean ε₁ first rises through zero at 0.47 eV, but with an ε₂ of 34 that is too damped to count as a plasmon. The mean ε has no plasmon up to 24 eV.", "Up to 8 eV, the mean ε₂ of the transitions between bands has local peaks of 46 at 0.9 eV and 47 at 2.6 eV. It is already over 1 at 0.3 eV, the lowest energy that is looked at, so no onset is given.", "The absorption of a small sphere of it in water has no strong, clear peak between 0.5 and 5 eV, but rises to 70 μm² per μm³ by 5 eV. The sphere's plasmon needs ε₁ near −3.5 and a small ε₂."]}, "run_times": {"this_property": ["r²SCAN single point with independent-particle optics (16 atoms, 252 k-points, 126-point k-mesh for the optics, 285 bands, k·p interpolation between the k-points): 9.4 min on 4 vCPUs (Intel Xeon)."]}}